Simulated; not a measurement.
{"formula": "La2Ti2O7", "space_group": "Fd-3m", "property": "band gap", "method": {"name": "HSE06, without phonons or spin–orbit coupling, but for the values that name the coupling", "program": "dft"}, "caution": "The crystal's structure or ground state is in some doubt; see the notes after the results.", "values": {"band_gap_eV": 4.43, "gap_type": "direct", "valence_top_at": "Γ", "conduction_bottom_at": "Γ", "least_direct_gap_eV": 4.43, "band_gap_with_spin_orbit_eV": 4.42}, "measured": ["Measured on La2Ti2O7 (monoclinic perovskite, P21): band gap 3.8 eV.", "Measured on La2Ti2O7 (P21): optical gap 4.0 eV.", "Measured on La2Ti2O7 (P21): optical gap 4.05 eV (from a Tauc plot, at an unstated temperature, by diffuse reflectance, on a powder)."], "structure": {"origin_choice": 2, "cell": {"a": 10.428}, "sites": [["La", "16c", 0, 0, 0], ["Ti", "16d", 0.5, 0.5, 0.5], ["O", "8a", 0.125, 0.125, 0.125], ["O", "48f", 0.428, 0.125, 0.125]], "relaxed_in": "r²SCAN", "starting_structure": "a calculated one from the Open Quantum Materials Database"}, "ground_state": {"method": "r²SCAN", "program": "dft", "energy_above_hull_meV_per_atom": 62, "band_gap_eV": 3.27, "magnetic_order": "none"}, "notes_on_the_results": {"notes": ["The gap with spin–orbit coupling is HSE06's, less the 0.01 eV that the coupling takes from the gap in r²SCAN on this structure.", "The remaining notes are on the crystal's structure and ground state.", "The crystal lies 62 meV per atom above another structure of this formula, a measured one (COD 1001022) in space group P2_1."], "on_the_method": {"known_error": "In our tests on 35 oxides of early transition metals to which it gave over 4 eV, HSE06's gap was always wider than the measured one, mostly an edge of absorption, by 1.0 eV on average."}}, "run_times": {"this_property": ["HSE06 single point with band energies (22 atoms, 16 k-points, bands at 3 k-points): 25 s on 16 vCPUs (AMD EPYC).", "r²SCAN+SOC single point with band energies (22 atoms, 3×3×3 k-mesh, with a search for the band edges over many further k-points): 13 s on 16 vCPUs (AMD EPYC).", "Together these used 10 vCPU-minutes.", "Of these, the runs added for a study of the band edges with spin–orbit coupling (methods run: r²SCAN+SOC) used 3.5 vCPU-minutes.", "A calculation may also rest on runs that weren't added for it."]}}